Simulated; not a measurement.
{"formula": "Sn3S4", "space_group": "C2/m", "property": "Seebeck coefficient against doping and temperature", "of": {"carriers": "holes"}, "method": {"name": "Boltzmann equation at a constant relaxation time, on r²SCAN's bands with spin–orbit coupling and without rVV10", "program": "The DFT code and BoltzTraP2 26.3.1", "known_error": "In our tests on 18 doped crystals with gaps under 1 eV in r²SCAN, it missed 76 measured coefficients by 24 μV/K in the median, and nine in ten by under 100."}, "notes": ["The undoped values hang on the gap, and the coefficient above all on the assumption that electrons and holes have the same relaxation time. At 300 K they hold only for a perfect crystal, since a real one's defects can outnumber so few carriers.", "Each mass is that of one parabolic band with as many holes and the same conductivity or Seebeck coefficient. Those are of the holes alone, and count the undoped crystal's own among them.", "The values without an axis are for grains of all orientations side by side. In so low a symmetry the axes are the conductivity's principal ones, which are found anew at each doping and temperature.", "While one sign of carrier conducts, the coefficient depends on how the relaxation time changes with energy, and not on its length. The second set of values has scattering in proportion to the density of states, which in doped crystals missed measurements by more, nearly always falling short, and sometimes had the wrong sign.", "Doping only moves the Fermi level in the static crystal's bands, which is crude at 10²¹ per cm³. Phonon drag and polarons are left out, and whether the crystal can be so doped or so heated isn't calculated."], "caution": "Some of these results are doubtful; see the notes after them.", "values": {"net_doping_per_cm3": [1e+18, 1e+19, 1e+20, 1e+21], "seebeck_coefficient_microvolt_per_K": {"300 K": [404, 215, 83, 49], "600 K": [393, 334, 175, 90], "900 K": [-75, 281, 250, 126]}, "seebeck_coefficient_with_scattering_by_density_of_states_microvolt_per_K": {"300 K": [344, 156, 21, -2], "600 K": [211, 240, 71, -8], "900 K": [-195, 84, 124, 10]}, "seebeck_coefficient_by_axis_microvolt_per_K": {"best conducting": {"300 K": [397, 207, 69, 63], "600 K": [367, 307, 141, 108], "900 K": [-88, 237, 201, 142]}, "second": {"300 K": [428, 240, 114, 28], "600 K": [450, 390, 227, 49], "900 K": [-4, 354, 298, 73]}, "third": {"300 K": [420, 232, 103, 62], "600 K": [435, 381, 224, 130], "900 K": [-148, 306, 315, 181]}}, "conductivity_over_relaxation_time_1e18_per_ohm_m_s": {"300 K": [0.079, 0.76, 5.7, 31], "600 K": [0.07, 0.57, 4.8, 28], "900 K": [0.38, 0.53, 3.8, 25]}, "conductivity_over_relaxation_time_by_axis_1e18_per_ohm_m_s": {"best conducting": {"300 K": [0.18, 1.7, 11, 42], "600 K": [0.14, 1.1, 8.6, 38], "900 K": [0.68, 0.91, 6.0, 34]}, "second": {"300 K": [0.04, 0.4, 4.0, 37], "600 K": [0.047, 0.4, 4.0, 32], "900 K": [0.3, 0.47, 3.8, 27]}, "third": {"300 K": [0.019, 0.19, 1.7, 15], "600 K": [0.021, 0.17, 1.7, 15], "900 K": [0.16, 0.22, 1.6, 16]}}, "undoped_seebeck_coefficient_microvolt_per_K": {"300 K": -237, "600 K": -161, "900 K": -134}, "undoped_seebeck_coefficient_with_scattering_by_density_of_states_microvolt_per_K": {"300 K": -462, "600 K": -304, "900 K": -220}, "undoped_seebeck_coefficient_by_axis_microvolt_per_K": {"best conducting": {"300 K": -233, "600 K": -169, "900 K": -140}, "second": {"300 K": -314, "600 K": -130, "900 K": -74}, "third": {"300 K": -68, "600 K": -177, "900 K": -217}}, "undoped_conductivity_over_relaxation_time_1e18_per_ohm_m_s": {"300 K": 0.00018, "600 K": 0.046, "900 K": 0.39}, "undoped_conductivity_over_relaxation_time_by_axis_1e18_per_ohm_m_s": {"best conducting": {"300 K": 0.00041, "600 K": 0.094, "900 K": 0.71}, "second": {"300 K": 0.0001, "600 K": 0.03, "900 K": 0.31}, "third": {"300 K": 3.6e-05, "600 K": 0.013, "900 K": 0.17}}, "undoped_carriers_of_each_sign_per_cm3": {"300 K": 840000000000000.0, "600 K": 2.6e+17, "900 K": 3.1e+18}, "fermi_level_below_the_valence_band_top_eV": {"300 K": [-0.06, 0.01, 0.12, 0.31], "600 K": [-0.18, -0.06, 0.08, 0.29], "900 K": [-0.25, -0.17, 0.02, 0.26]}, "conductivity_mass_in_electron_masses": {"300 K": [0.36, 0.37, 0.49, 0.91], "600 K": [0.48, 0.5, 0.59, 1.0], "900 K": [0.67, 0.68, 0.75, 1.1]}, "seebeck_mass_in_electron_masses": {"300 K": [0.5, 0.51, 0.63, 1.6], "600 K": [0.66, 0.68, 0.83, 1.6], "900 K": [0.94, 0.95, 1.1, 1.6]}, "highest_power_factor_over_relaxation_time_1e10_W_per_m_K2_s": {"300 K": 8.3, "600 K": 23, "900 K": 40}, "doping_at_that_power_factor_per_cm3": {"300 K": 7e+20, "600 K": 8e+20, "900 K": 1e+21}, "seebeck_coefficient_at_that_power_factor_microvolt_per_K": {"300 K": 58, "600 K": 98, "900 K": 126}, "with_a_coefficient_of_at_least_100_microvolt_per_K": {"highest_power_factor_over_relaxation_time_1e10_W_per_m_K2_s": {"300 K": 4.0, "600 K": 23}, "doping_at_that_power_factor_per_cm3": {"300 K": 3e+19, "600 K": 7e+20}, "seebeck_coefficient_at_that_power_factor_microvolt_per_K": {"300 K": 134, "600 K": 101}}, "gap_of_these_bands_eV": 0.47}, "structure": {"cell": {"a": 15.052, "b": 3.766, "c": 6.293, "beta": 108.37}, "sites": [["Sn", "2a", 0, 0, 0], ["Sn", "4i", 0.2588, 0, 0.2745], ["S", "4i", 0.1462, 0, 0.8425], ["S", "4i", 0.4189, 0, 0.7339]], "relaxed_in": "r²SCAN+rVV10", "starting_structure": "a calculated one from the Alexandria database"}, "ground_state": {"method": "r²SCAN+rVV10", "program": "dft", "energy_above_hull_meV_per_atom": 90, "magnetic_order": "none"}, "notes_on_the_results": {"notes": ["The undoped crystal's own electrons and holes change the coefficient by 10 μV/K or more up to 10¹⁸ per cm³ at 600 K and up to 10¹⁹ at 900 K, and the second set's often at heavier doping and lower temperature too. Those values, of which some even have their sign reversed, hang on the gap, and on giving electrons and holes the same relaxation time. r²SCAN usually makes a gap too narrow. HSE06 gives these bands a gap of 0.73 eV.", "The bands have a gap of 0.47 eV, against a gap of 0.47 eV without spin–orbit coupling.", "Within 0.3 eV of their top, the valence bands have maxima at the zone-boundary point k = (1, 0, −0.5) (one valley) and at a point near k = (0.75, 0, −0.03) (2 valleys, 0.24 eV lower). Here k is in the reciprocal axes of the conventional cell. Valleys with a barrier of under 15 meV between them count as one. Where two bands cross, the interpolation can make the crossing look like a valley.", "The sums count the calculated bands' states within 1.2 eV of the band edges, with BoltzTraP2's limit on the Fermi function's argument (fd._FD_XMAX) set to 60. For the second set, our script finds the mean squared velocity at each energy in bins of 0.005 meV, on up to eight randomly shifted k-meshes.", "BoltzTraP2 interpolated the bands from 589 k-points that symmetry leaves distinct, and misses further points near the edges by about 1 meV. As a check, the sums were repeated with those further points in the interpolation, with other random shifts. That changes the given tables of Seebeck coefficients and conductivities by 1% or less, with a coefficient's size taken as at least 86 μV/K and at most 500.", "The highest power factor is sought among the dopings of 10¹⁷ to 10²¹ per cm³ that give the coefficient the carriers' own sign, and leave the Fermi level within 0.5 eV of the gap. At 900 K it is still rising at one of those limits. At 300 and 600 K its coefficient is under 100 μV/K in size, so the carriers' own conduction of heat would leave a poor thermoelectric.", "The remaining notes are on the crystal's structure and ground state.", "In r²SCAN+rVV10, a gap as narrow as this crystal's is often half the real one, or less."]}, "run_times": {"this_property": ["r²SCAN single point, 2 runs (7 atoms): 5 s (60 k-points) and 8 s (225 k-points) on 4 vCPUs (AMD EPYC).", "r²SCAN single point with band energies (7 atoms, 135 k-points, bands at 226 k-points): 9 s on 16 vCPUs (AMD EPYC).", "r²SCAN single point with band energies (7 atoms, 135 k-points, bands at 22 k-points): 7 s on 4 vCPUs (AMD EPYC).", "r²SCAN+SOC single point with band energies, 4 runs (7 atoms, 135 k-points): from 11 s (bands at 163 k-points) to 31 s (bands at 302 k-points) on 16 vCPUs (AMD EPYC), summing to 68 s.", "BoltzTraP2, band interpolation and Boltzmann transport, 2 runs (7 atoms, 5 bands): 55 s (589 irreducible k-points) and 84 s (625 irreducible k-points) on 4 vCPUs (AMD EPYC).", "BoltzTraP2, band interpolation and search for valleys (7 atoms, 5 bands, 589 irreducible k-points): 19 s on 4 vCPUs (Intel Xeon).", "Together these used 32 vCPU-minutes."]}}